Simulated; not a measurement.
{"formula": "SrLa4N5", "space_group": "Immm", "property": "orbital make-up of the electronic states", "method": {"name": "r²SCAN, with Löwdin's projections of the states", "program": "our DFT code", "known_error": "In our tests on 61 crystals, our DFT code and VASP agreed within 0.05 eV on a centre and 1 point on a share nine times in ten, but another choice of orbitals often changes a share by 10 to 60% of itself, and typically moves a centre by 0.1 eV, or by 0.3 for an early metal's d and 0.7 for a metal's p."}, "notes": ["Our DFT code projects the states on free atoms' orbitals, made orthogonal by Löwdin's method, and our own script averages over energy, so counts and shares are approximate.", "A shell's centre is the mean energy of the middle 80% of its filled states, over all its element's atoms, and its marks are the means around their 10% and 90% points. Its count includes its share of the bonds, so a formally empty shell has one too.", "What a shell has below the lowest energy that is counted, as in the 2s bands of N, O and F, is left out, so its count can be short.", "Energies are from the Fermi level, and states are counted down to −12 eV. A shell may have gaps between its marks, so its centre is a mean and needn't be a level. Weight in a distant band can pull a mark far out, and the centre too.", "Densities of states are of both spins, and are converged to about 5%, except beside narrow peaks and in dips. Those at the Fermi level are averaged over about 0.1 eV, so beside a steep edge they take in its tail.", "The rest of the states lies in shells that aren't named, such as most elements' outer s, or in no orbital, as between the atoms. Most metals' empty p shells aren't projected on, so their neighbours' counts and shares take in part of that weight.", "The empty d shell of Sr is projected on for the shares, and not for the counts.", "The d shells of Sr and La are wide enough to take in part of the neighbours' states, so their weight in the filled states and at the Fermi level can be too high.", "The f shell of La is empty in the free atom, so its count is mixed in from other states, and its weight in the filled states and at the Fermi level depends much on the projection."], "caution": "The crystal's structure or ground state is in some doubt; see the notes after the results.", "values": {"filled_shells": {"La 5d": {"electrons_per_atom": 1.6, "centre_eV": -1.61, "lower_mark_eV": -7.7, "upper_mark_eV": -0.5}, "La 4f": {"electrons_per_atom": 0.2, "centre_eV": -0.91, "lower_mark_eV": -5.1, "upper_mark_eV": -0.2}, "N 2p": {"electrons_per_atom": 4.0, "centre_eV": -1.06, "lower_mark_eV": -2.0, "upper_mark_eV": -0.3}}, "states_at_the_fermi_level_per_eV_per_atom": 0.61, "mean_states_per_eV_per_atom_in_ranges_from_the_fermi_level": {"−1.5 to 0 eV": 1.31, "−0.3 to 0 eV": 0.94, "0 to 0.3 eV": 0.32, "0 to 1.5 eV": 0.083}, "shares_at_the_fermi_level_percent": {"N 2p": 76, "La 5d": 8, "La 4f": 6, "Sr 4d": 3, "the rest": 8}, "states_at_the_fermi_level_per_eV_per_atom_of_its_element": {"Sr 4d": 0.18, "La 5d": 0.13, "La 4f": 0.085, "N 2p": 0.93}}, "structure": {"cell": {"a": 3.728, "b": 5.343, "c": 18.648}, "sites": [["Sr", "2a", 0, 0, 0], ["La", "4i", 0, 0, 0.1979], ["La", "4i", 0, 0, 0.4007], ["N", "2d", 0.5, 0, 0.5], ["N", "4j", 0.5, 0, 0.1115], ["N", "4j", 0.5, 0, 0.3068]], "relaxed_in": "r²SCAN", "starting_structure": "a calculated one from the Alexandria database"}, "ground_state": {"method": "r²SCAN", "program": "our DFT code", "energy_above_hull_meV_per_atom": 61, "magnetic_order": "ferromagnetic", "kind_of_order_is_decided_in_this_method": false}, "notes_on_the_results": {"notes": ["Within 1.5 eV of the Fermi level the density of states, per eV and atom and averaged over about 0.1 eV, is highest (1.54) at −0.50 eV. It stays above half of that from −2.12 to −0.08 eV, which reaches beyond those 1.5 eV. Unaveraged, it is under 0.002, as in a gap or a very light band, from about +0.43 to +1.13 eV.", "The remaining notes are on the crystal's structure and ground state.", "The magnetic order is undecided, since the lowest states are too close to rank with confidence. DFT often gives a metal weak moments that the real one lacks, so this one's may not be real."]}, "run_times": {"this_property": ["Our DFT code, r²SCAN single point with density of states, 2 runs (10 atoms, 10×10×10 k-mesh, 18×18×18 k-mesh for the density of states, spin-polarised): 2.2 to 2.6 min each on 16 vCPUs (AMD EPYC).", "Of these, the runs added for the analysis of the shells (methods run: r²SCAN) used 35 vCPU-minutes.", "Of these, the runs added for the analysis of the Fermi level (methods run: r²SCAN) used 42 vCPU-minutes.", "A calculation may also rest on runs that weren't added for it."]}}